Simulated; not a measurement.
{"formula": "Mo3Al2C", "space_group": "P4_132", "property": "dilute substitutional solute", "of": {"solute": "O", "on_the_site_of": "C"}, "method": {"name": "r²SCAN supercell, relaxed in a fixed cell and corrected for its strain", "program": "dft", "known_error": "In pure non-magnetic metals, plain r²SCAN missed 22 measured heats of solution by 0.13 eV on average and up to 0.5, 32 changes of volume by 0.6 Å³ and up to 3.8, with transition metals' the worst, and 18 bindings with a vacancy by 0.07 eV and up to 0.2, and all three heats at saturation were 0.3 to 0.7 eV too high; no compound was checked."}, "notes": ["One atom of O took the place of one of C in a supercell of 48 atoms that repeats every 9.7 Å, and the atoms were relaxed in the fixed cell."], "structure": {"cell": {"a": 6.853}, "sites": [["Mo", "12d", 0.125, 0.2015, 0.4515], ["Al", "8c", 0.0668, 0.0668, 0.0668], ["C", "4a", 0.375, 0.375, 0.375]], "relaxed_in": "r²SCAN", "starting_structure": "a calculated one from the Materials Project"}, "values": {"replaces": "C", "heat_of_solution_from_its_element_eV": -1.67, "chemical_potential_of_the_replaced_atom_for_that_heat_from_its_element_eV": -0.12, "heat_of_solution_at_saturation_eV": 3.55, "change_of_volume_Å3_per_solute_atom": -0.1}, "ground_state": {"method": "r²SCAN", "program": "dft", "energy_above_hull_meV_per_atom": 61, "magnetic_order": "none"}, "notes_on_the_results": {"notes": ["Its heat of solution on C is −1.67 eV, counted from O₂ molecules, so dissolving it gives off heat. By these energies the host lies above a mixture of other phases, and so can't grow in equilibrium. The conditions that those would set stand in for its growth, with a chemical potential, counted from the element at 0 K, of −0.12 eV for C. At saturation the heat on C is 3.55 eV, with chemical potentials, counted from the elements at 0 K, of −5.22 eV for O and −0.12 eV for C, in equilibrium with solid Mo₃Al from the Materials Project, solid Mo₃Al₈ from the Materials Project, solid MoC from the Materials Project and solid Al₂O₃ from the Materials Project. The higher the heat at saturation, the less dissolves there. The other elements' sites weren't calculated, and may be cheaper. The host lies 61 meV per atom above its competing phases of other formulas, and is taken as level with them for the chemical potentials, which is a convention: setting them by the host and some of those phases could move a heat by many times that much.", "Relaxing moves the nearest atoms: 6 Mo by 0.04 Å outwards. The O ends 0.03 Å off the site, and as nearest neighbours has 6 Mo at 2.17 to 2.21 Å. By the cell's stress and the host's bulk modulus, each atom of O would hardly change the crystal's volume, by −0.1 Å³. The solute is set against the supercell relaxed without it, which lies 0.06 eV under the undistorted crystal. This state has no moments, and no run started with one on the solute.", "No site between the atoms was calculated. The cell was relaxed again after the O had been pushed 0.3 Å off its place, so that no symmetry could hold it. That lowered the cell's energy by 0.07 eV for the lone O on C, and the results above are for that form. A lower form may still have been missed. Zero-point motion and the entropy of vibrations are left out."]}, "run_times": {"this_property": ["Choice of a supercell: 2 s on 16 vCPUs (AMD EPYC).", "r²SCAN single point (24 atoms, 432 k-points): 35 s on 4 vCPUs (Intel Xeon 6975P-C).", "r²SCAN single point, 7 runs: from 13 s (24 atoms, 432 k-points) to 3.1 min (48 atoms, 6×6×6 k-mesh) on 16 vCPUs (AMD EPYC), summing to 8.1 min.", "r²SCAN relaxation in a fixed cell, 4 runs (48 atoms, 3×3×3 k-mesh): from 21 s (5 steps) to 50 s (9 steps) on 16 vCPUs (AMD EPYC), summing to 2.1 min.", "Together these used 2.8 vCPU-hours.", "Its runs, timed or not, include those on the perfect crystal, but not any shared ones behind its elements' energies and its competing phases."]}}